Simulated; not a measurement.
{"formula": "K2Na3TlO4", "space_group": "Pnnm", "property": "refractive index and optical absorption", "method": {"name": "r²SCAN by independent particles, moved to HSE06's gap, without excitons, local fields, phonons or spin–orbit coupling", "program": "dft", "known_error": "In our tests on 54 crystals with direct gaps over 1.2 eV, it missed the refractive index measured below the gap by 3% on average, while Abbe numbers were about a quarter too high, and absorption near the edge was often only half the measured."}, "notes": ["If p, d or f levels of Tl form a band edge, spin–orbit coupling mixes them, which can shrink the spread between polarisations.", "The onsets share the error of HSE06's gap. In our tests on 150 semiconductors to which it gave 1 to 4 eV, HSE06 missed the measured gap by 0.3 eV on average, and was up to about 1 eV too narrow in ionic ones.", "The remaining notes are on the crystal's structure and ground state.", "A real form can lie above another if it is made at high pressure or temperature. DFT can also misrank two forms, as r²SCAN puts rutile above anatase, and hcp Co above bcc.", "The gap in r²SCAN is typically 20 to 30% too narrow, by our tests."], "caution": "The crystal's structure or ground state is in some doubt; see the notes after the results.", "structure": {"cell": {"a": 9.221, "b": 9.551, "c": 7.678}, "sites": [["K", "4e", 0, 0, 0.2462], ["K", "4g", 0.2625, 0.2503, 0], ["Na", "4g", 0.2598, 0.9148, 0], ["Na", "8h", 0.0162, 0.3484, 0.2507], ["Tl", "4g", 0.227, 0.6197, 0], ["O", "4g", 0.0477, 0.7775, 0], ["O", "4g", 0.4393, 0.7224, 0], ["O", "8h", 0.1982, 0.5151, 0.2455]], "relaxed_in": "r²SCAN", "starting_structure": "a calculated one from the Materials Project"}, "values": {"refractive_index_at_long_wavelengths": 1.8, "electronic_permittivity": 3.25, "refractive_index_at_589_nm": 1.9, "refractive_index_at_589_nm_by_polarisation": {"along a": 1.9, "along b": 1.89, "along c": 1.92}, "birefringence_at_long_wavelengths": 0.037, "birefringence_at_589_nm": 0.031, "abbe_number": 7.7, "onset_of_direct_absorption_at_1_per_μm_eV": 2.79, "onset_above_band_gap_eV": 0.03, "onset_of_direct_absorption_at_10_per_μm_eV": 3.26, "direct_absorption_at_589_nm_per_μm": 0, "efficiency_of_an_ideal_solar_cell_0.5_μm_thick_by_direct_absorption_percent": 7.3}, "ground_state": {"method": "r²SCAN", "program": "dft", "energy_above_hull_meV_per_atom": 6, "magnetic_order": "none"}, "notes_on_the_results": {"notes": ["Every transition is moved up by 0.93 eV, which makes the least direct gap 2.75 eV, as in HSE06. That is also its band gap.", "The transition across r²SCAN's least direct gap, at Γ, is allowed: its Kane energy 2|p|²/m is 1.00 eV, as a mean over polarisations (0.00 along a, 3.0 along b and 0.00 along c). Another strong transition lies only 0.09 eV higher, and isn't counted.", "Some polarisation reaches 1 per μm at 2.75 eV, and at 2.85 eV all of them do, a spread of 0.09 eV. By axis, it is first reached at 2.85 eV along a, 2.75 eV along b and 2.85 eV along c.", "Up to 10 eV, the mean ε₂, smoothed by 0.1 eV, has peaks of 3.2 at 4.5 eV, 1.4 at 6.0 eV and 3.0 at 8.2 eV.", "Sunlight (AM1.5G) offers 3.5 mA/cm² above the band gap of 2.75 eV, of which a film 500 nm thick on a mirror, with no reflection at its front, absorbs 3.2. With only the radiative loss of a perfect absorber with that gap, a film's efficiency would be 7.3%.", "The remaining notes are on the crystal's structure and ground state.", "The crystal lies 6 meV per atom above another structure of this formula, one from our own calculations in space group P2_1/m."]}, "run_times": {"this_property": ["HSE06 single point with band energies (40 atoms, 3×3×3 k-mesh, bands at 7 k-points): 46 s on 32 vCPUs (AMD EPYC).", "r²SCAN single point with independent-particle optics (40 atoms, 36 k-points, 300 bands, k·p interpolation between the k-points): 64 s on 16 vCPUs (AMD EPYC).", "r²SCAN single point with independent-particle optics (40 atoms, 36 k-points, 1 k-point for the optics, 60 empty bands): 24 s on 16 vCPUs (AMD EPYC).", "Together these used 48 vCPU-minutes."]}}